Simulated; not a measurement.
{"formula": "Rb3NaPa3Se8", "space_group": "R-3m", "property": "Bader charges", "method": {"name": "r²SCAN+rVV10, with Bader's analysis of the density", "program": "our DFT code", "known_error": "In our tests on over 100 crystals, our DFT code's and VASP's mean charges of an element differed by 0.01 e in the median, and by about 0.3 e at most, in perchlorates, where our DFT code's match a calculation with all the electrons."}, "notes": ["A Bader charge is not an oxidation state: in a salt it's usually smaller, and in an alloy it also counts how the atoms share the space.", "Our own script averages the atoms' charges, and gives any maximum of the density on a bond between two like atoms of a non-metal or metalloid to those atoms.", "The values leave out spin–orbit coupling.", "The remaining notes are on the crystal's structure and ground state.", "Few compounds of Pa have been made, so a missing competing phase is likelier than usual.", "A partly filled 5f shell has several states in r²SCAN, and a calculation can end in one that is up to 0.1 eV per atom above the lowest, with another gap and another ranking of the magnetic orders.", "r²SCAN puts the filled 5f levels of protactinium too high and the empty ones too low, so the real gap may be much wider than r²SCAN's.", "The ground state's two gaps alone don't show whether spin–orbit coupling has inverted the bands.", "With spin–orbit coupling a gap in r²SCAN+rVV10 is usually too narrow, unless the bands are inverted, so it needn't be nearer the real one than the gap without.", "r²SCAN+rVV10 can choose the wrong magnetic order, or give one to a crystal that really has none."], "caution": "The crystal's structure or ground state is in some doubt; see the notes after the results.", "structure": {"cell": {"a": 8.512, "c": 23.672}, "sites": [["Rb", "9d", 0.5, 0, 0.5], ["Na", "3a", 0, 0, 0], ["Pa", "9e", 0.5, 0, 0], ["Se", "6c", 0, 0, 0.2657], ["Se", "18h", 0.1572, 0.8428, 0.6014]], "relaxed_in": "r²SCAN+rVV10", "starting_structure": "a calculated one from the Alexandria database"}, "values": {"mean_charges_e": {"Rb": 0.81, "Na": 0.85, "Pa": 2.11, "Se": -1.2}, "mean_basin_volumes_Å3": {"Rb": 29.7, "Na": 9.6, "Pa": 21.8, "Se": 40.1}}, "ground_state": {"method": "r²SCAN+rVV10", "program": "our DFT code", "energy_above_hull_meV_per_atom": 48, "magnetic_order": "ferromagnetic", "kind_of_order_is_decided_in_this_method": false}, "notes_on_the_results": {"notes": ["The basins leave out 2% of the cell, where the density is under 0.001 electrons per bohr³.", "The remaining notes are on the crystal's structure and ground state.", "The ground state's moments on protactinium are the spins alone, without the orbital moments that spin–orbit coupling brings. The real moments on protactinium, and their order, may be quite different, or they may vanish.", "The magnetic order is undecided, since the lowest states are too close to rank with confidence."]}, "run_times": {"this_property": ["Our DFT code, r²SCAN+rVV10 single point with Bader charges (15 atoms, 98 k-points, spin-polarised): 7.5 min on 16 vCPUs (Intel Xeon)."]}}